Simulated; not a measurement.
{"formula": "Li3Cd2PtO6", "space_group": "C2/m", "property": "orbital make-up of the electronic states", "method": {"name": "r²SCAN, with Löwdin's projections of the states", "program": "our DFT code", "known_error": "In our tests on 61 crystals, our DFT code and VASP agreed within 0.05 eV on a centre and 1 point on a share nine times in ten, but another choice of orbitals often changes a share by 10 to 60% of itself, and typically moves a centre by 0.1 eV, or by 0.3 for an early metal's d and 0.7 for a metal's p."}, "notes": ["Our DFT code projects the states on free atoms' orbitals, made orthogonal by Löwdin's method, and our own script averages over energy, so counts and shares are approximate.", "A shell's centre is the mean energy of the middle 80% of its filled states, over all its element's atoms, and its marks are the means around their 10% and 90% points. Its count includes its share of the bonds, so a formally empty shell has one too.", "What a shell has below the lowest energy that is counted, as in the 2s bands of N, O and F, is left out, so its count can be short.", "In our tests against measurement (in arXiv:1505.05245 and arXiv:2007.11150), r²SCAN put the d states of Zn and Cd 1.6 to 3.2 eV too high.", "Energies are from the Fermi level, and states are counted down to −12 eV, or −17 for Cd 4d. A shell may have gaps between its marks, so its centre is a mean and needn't be a level. Weight in a distant band can pull a mark far out, and the centre too.", "Densities of states are of both spins, and are converged to about 5%, except beside narrow peaks and in dips. Those at the Fermi level are averaged over about 0.1 eV, so beside a steep edge they take in its tail.", "The rest of the states lies in shells that aren't named, such as most elements' outer s, or in no orbital, as between the atoms. Most metals' empty p shells aren't projected on, so their neighbours' counts and shares take in part of that weight.", "These states are calculated without spin–orbit coupling, which would split Pt 5d.", "The remaining notes are on the crystal's structure and ground state.", "Without a U, r²SCAN can turn an insulating oxide or halide with moments into a metal.", "The magnetic orders were compared without spin–orbit coupling, which is strong on Pt, and can change which is lowest.", "r²SCAN can give a metal moments that are too large, or that the real one lacks, and can choose the wrong order."], "caution": "The crystal's structure or ground state is in some doubt; see the notes after the results.", "structure": {"cell": {"a": 5.484, "b": 9.874, "c": 5.135, "beta": 109.12}, "sites": [["Li", "2a", 0, 0, 0], ["Li", "4g", 0, 0.3672, 0], ["Cd", "4h", 0, 0.1709, 0.5], ["Pt", "2d", 0, 0.5, 0.5], ["O", "4i", 0.2729, 0, 0.7354], ["O", "8j", 0.2179, 0.3573, 0.7432]], "relaxed_in": "r²SCAN", "starting_structure": "a calculated one from the Alexandria database"}, "values": {"filled_shells": {"Cd 4d": {"electrons_per_atom": 9.9, "centre_eV": -6.87, "lower_mark_eV": -7.3, "upper_mark_eV": -4.9}, "Pt 5d": {"electrons_per_atom": 7.4, "centre_eV": -4.07, "lower_mark_eV": -6.4, "upper_mark_eV": -0.3}, "O 2p": {"electrons_per_atom": 5.1, "centre_eV": -2.66, "lower_mark_eV": -6.0, "upper_mark_eV": -0.7}}, "states_at_the_fermi_level_per_eV_per_atom": 0.35, "mean_states_per_eV_per_atom_in_ranges_from_the_fermi_level": {"−1.5 to 0 eV": 0.67, "−0.3 to 0 eV": 0.55, "0 to 0.3 eV": 0.25, "0 to 1.5 eV": 0.056}, "shares_at_the_fermi_level_percent": {"O 2p": 59, "Pt 5d": 34, "Cd 4d": 2, "the rest": 4}, "states_at_the_fermi_level_per_eV_per_atom_of_its_element": {"Cd 4d": 0.051, "Pt 5d": 1.45, "O 2p": 0.42}}, "ground_state": {"method": "r²SCAN", "program": "our DFT code", "energy_above_hull_meV_per_atom": 42, "magnetic_order": "ferromagnetic", "kind_of_order_is_decided_in_this_method": false}, "notes_on_the_results": {"notes": ["Within 1.5 eV of the Fermi level the density of states, per eV and atom and averaged over about 0.1 eV, is highest (0.81) at −1.35 eV. Within 1.5 eV of the Fermi level it is lowest (0.000) at the upper end of that range.", "The remaining notes are on the crystal's structure and ground state.", "The magnetic order is undecided, since the lowest states are too close to rank with confidence.", "The ground state's Fermi level lies about 0.4 eV below a gap of about 2.4 eV, with 1 hole between them for every 12 atoms.", "Spin–orbit coupling takes the ground state's density of states at the Fermi level from 0.35 to 0.51 per eV per atom. So large a change may come from a sharp peak, and is then unreliable.", "Spin–orbit coupling takes the ground state's largest spin moment from 0.31 to 0.17 μB."]}, "run_times": {"this_property": ["Our DFT code, r²SCAN single point with density of states (12 atoms, 8×8×8 k-mesh, 14×14×14 k-mesh for the density of states, spin-polarised): 2.7 min on 16 vCPUs (Intel Xeon)."]}}